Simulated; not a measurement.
{"formula": "Rb2Fe(SO4)2·6H2O", "space_group": "P2_1/c", "property": "effective masses", "method": {"name": "r²SCAN+U without spin–orbit coupling or phonons, as the bare bands' conductivity masses, averaged over each edge's carriers at 300 K", "program": "The DFT code and BoltzTraP2 26.3.1"}, "notes": ["A carrier's mass is the harmonic mean over directions.", "The distance to the next band is the least at one k-point, among the states within 0.1 eV of the edge.", "A density-of-states mass is that of one band with both spins which would hold as many carriers.", "The moments are held in their order, which a real crystal may have lost at 300 K. Another order, even of nearly the same energy, can halve or double a heavy mass.", "Values are capped at 50 mₑ. A heavier mass is only rough, and the interpolation's noise can make it far too light.", "These masses can depend strongly on the U, and with the same U two codes differed by a quarter in one of our tests. Real carriers in such a crystal may hop as small polarons, which are left out.", "The remaining notes are on the crystal's structure and ground state.", "In our tests on oxides, the gap in r²SCAN with a U missed measured ones by 0.5 eV on average, and was about as often too wide as too narrow.", "r²SCAN+U can choose the wrong magnetic order, or give one to a crystal that really has none."], "caution": "Some of these results are doubtful; see the notes after them.", "values": {"electron_mass_mₑ": "over 50", "electron_masses_by_direction_mₑ": {"at 15° from [10−1]": "over 50", "across that direction": "over 50"}, "electron_density_of_states_mass_mₑ": 7.5, "effective_density_of_conduction_states_at_300_K_per_cm3": 5.1e+20, "conduction_bottom_at": "Γ", "distance_to_the_next_conduction_band_of_its_spin_eV": 0.0, "distance_to_the_conduction_bottom_of_the_other_spin_eV": 0.02, "hole_mass_mₑ": "over 50", "hole_masses_by_direction_mₑ": {"at 6° from c": "over 50", "at 6° from the normal to the bc plane": "over 50", "along b": "over 50"}, "hole_density_of_states_mass_mₑ": 23, "effective_density_of_valence_states_at_300_K_per_cm3": 2.7e+21, "valence_top_at": "Γ", "distance_to_the_next_valence_band_of_its_spin_eV": 0.0, "distance_to_the_valence_top_of_the_other_spin_eV": 1.41}, "structure": {"cell": {"a": 6.276, "b": 12.413, "c": 9.172, "beta": 105.29}, "sites": [["Rb", "4e", 0.3458, 0.1507, 0.63], ["Fe", "2a", 0, 0, 0], ["H", "4e", 0.0135, 0.6891, 0.6529], ["H", "4e", 0.0786, 0.5996, 0.7778], ["H", "4e", 0.0952, 0.1282, 0.2485], ["H", "4e", 0.3233, 0.097, 0.2166], ["H", "4e", 0.3249, 0.6449, 0.5273], ["H", "4e", 0.3375, 0.5631, 0.3999], ["S", "4e", 0.2712, 0.6377, 0.097], ["O", "4e", 0.0164, 0.1142, 0.8242], ["O", "4e", 0.0576, 0.6749, 0.1208], ["O", "4e", 0.17, 0.1182, 0.1685], ["O", "4e", 0.2332, 0.5726, 0.9577], ["O", "4e", 0.2985, 0.5689, 0.4967], ["O", "4e", 0.3905, 0.57, 0.2271], ["O", "4e", 0.4118, 0.7322, 0.0877]], "relaxed_in": "r²SCAN+U (U = 2.5 eV on Fe)", "starting_structure": "a measured one from the Crystallography Open Database"}, "ground_state": {"method": "r²SCAN+U", "program": "dft", "energy_above_hull_meV_per_atom": 0, "magnetic_order": "ferromagnetic", "kind_of_order_is_decided_in_this_method": false}, "notes_on_the_results": {"notes": ["Electrons, whose edge lies at Γ: 66 mₑ at 15° from [10−1] and 51 across that direction, with a harmonic mean of 55. Their density-of-states mass, that of one band with both spins which would hold as many carriers as all their valleys do, is 7.48 mₑ. At the edge's own wavevector, the next band of its spin lies 0.05 eV higher. Among the states within 0.1 eV of the edge, that vertical distance falls to zero. The other spin's edge lies about 0.02 eV higher.", "Holes, whose edge lies at Γ: 6300 mₑ at 6° from c, 13000 at 6° from the normal to the bc plane and 46000 along b, with a harmonic mean of 12000. Their density-of-states mass, that of one band with both spins which would hold as many carriers as all their valleys do, is 22.8 mₑ. Two bands of one spin meet at the edge. The other spin's edge lies about 1.41 eV lower.", "The remaining notes are on the crystal's structure and ground state.", "The magnetic order is undecided, since the lowest states are too close to rank with confidence."], "on_the_method": {"known_error": "We have no test on magnets or on bands as narrow as its electrons' and holes', whose masses depend strongly on the functional and the U, and whose real carriers often hop as small polarons."}}, "run_times": {"this_property": ["r²SCAN+U single point with band energies, 7 runs (62 atoms, 63 k-points, spin-polarised): from 40 s (bands at 1 k-point) to 3.5 min (bands at 320 k-points) on 16 vCPUs (AMD EPYC), summing to 14 min.", "BoltzTraP2, band interpolation and Boltzmann transport (62 atoms, 10 bands, 301 irreducible k-points): 10 s on 4 vCPUs (Intel Xeon).", "Together these used 3.7 vCPU-hours."]}}